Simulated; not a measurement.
{"formula": "MgCd2ZnO4", "space_group": "Imma", "property": "point defect", "of": {"defect": "Al on Mg's site"}, "method": {"name": "DD-RSH-CAM supercell at one k-point, with the atoms held where r²SCAN left them after a search in PBEsol, and corrected for its size", "program": "VASP 6.6.1, with our DFT code for the band gap and the permittivities, and pydefect 0.10.1 for the correction", "known_error": "Seventeen donors' levels were 0.19 eV from measured ones on average, but the six deeper than 0.1 eV were 0.4 off and the worst 1.7."}, "notes": ["Charges from +1 to −1 were calculated, in a supercell of 96 atoms whose images lie 11.0 Å apart. There, at one mean-value k-point, away from Γ, VASP relaxed nine defect structures with PBEsol, and then, with r²SCAN, the best at each charge that the defect held. A relaxation stops, often at its first step in the second functional, once it is predicted to gain under 4 meV more in the first or 8 meV in the second, and that gain is counted. One that runs out of steps may have up to 50 meV left. The size correction (after Kumagai and Oba) uses a static permittivity of 17.7 to 18.5 by axis.", "Only the nearest neighbours are listed, so longer bonds may be left out.", "The remaining notes are on the crystal's structure and ground state.", "The gap of an oxide of Zn, Cd, In or tetravalent Sn in r²SCAN is often half the real one."], "caution": "Some of these results are doubtful; see the notes after them.", "values": {"host_band_gap_eV": 2.9, "stable_charges": [1, 0], "further_charges_may_be_stable": true, "transition_levels": [{"charges": "+1/0", "above_valence_band_eV": 2.9, "below_conduction_band_eV": 0.0, "kind": "shallow donor"}]}, "structure": {"cell": {"a": 6.327, "b": 6.345, "c": 8.975}, "sites": [["Mg", "4c", 0.25, 0.25, 0.25], ["Cd", "4a", 0, 0, 0], ["Cd", "4d", 0.25, 0.25, 0.75], ["Zn", "4b", 0, 0, 0.5], ["O", "8h", 0, 0.0206, 0.2577], ["O", "8i", 0.2314, 0.25, 0.4894]], "relaxed_in": "r²SCAN", "starting_structure": "a calculated one from the Alexandria database"}, "ground_state": {"method": "r²SCAN", "program": "our DFT code", "energy_above_hull_meV_per_atom": 77, "magnetic_order": "none"}, "notes_on_the_results": {"notes": ["VASP then ran DD-RSH-CAM on two of the defect's structures and on the perfect cell, with the atoms held. Those are the states that were stable in r²SCAN or might become so, and the hybrid hasn't tested any other charge. The valence-band top is the perfect cell's highest level, moved by r²SCAN's step from its k-point to the true top, and the gap of 2.9 eV is DD-RSH-CAM's by our DFT code. DD-RSH-CAM's share of exact exchange falls from 100% at short range to 21% at long range, which is the inverse of the crystal's electronic permittivity, and is half way between at 0.3 Å.", "As the Fermi level rises through the gap, the defect's charge goes from +1 to 0. (+1/0) is shallow: no deeper state of its electron was found, and a hydrogen-like model with a calculated band mass of 0.21 free-electron masses binds it by under 0.01 eV. No negative state was found to be stable in the gap.", "Counting from the valence-band top, the study from r²SCAN's energies, in HSE06's gap of 1.9 eV, has (+1/0) shallow, under 0.01 eV from the conduction-band bottom by a hydrogen-like model.", "At a charge of +1, it has 6 O at 1.98 Å, where Mg had 6 O at 2.15 Å.", "In DD-RSH-CAM some of the charge is in a band at a charge of 0, so that state is left out.", "At a charge of −1 the extra electrons spread widely from each of the search's usual starting structures that settled in PBEsol, whose conduction band lies too low. So three distorted starting structures were relaxed again at a k-point where that band lies 0.98 eV higher. None gave a settled structure with those electrons localised in the gap. A DX centre isn't ruled out.", "These further numbers aren't settled. A state at a charge of 0 isn't counted, since some of the charge is in a band. If it is counted, then by DD-RSH-CAM's own states, at +1 and 0, (+1/0) lies 0.58 eV inside the conduction band. The energy of so spread an electron depends on the cell. At its one k-point, the perfect crystal's lowest empty level lies 1.08 eV above the conduction-band bottom, and the electron gains up to 0.36 eV by exchange with itself.", "A shallow level's depth isn't the hybrid's own, since the model takes its mass and permittivity from the study in r²SCAN. In our tests on nine oxides of Zn, Cd or main-group metals, DD-RSH-CAM's gap was always wider than the measured one, by 0.7 eV on average. So this gap may be too wide, and levels may lie nearer one edge or both than is given."]}, "run_times": {"this_property": ["Our DFT code, r²SCAN DFPT permittivity and Born charges with their ground state (16 atoms, 5×5×5 k-mesh, 7×7×7 k-mesh for the density and further k-points of its own for the field's response): 1.7 min on 16 vCPUs (AMD EPYC).", "Our DFT code, RPA@r²SCAN dielectric matrix at one q-point with its ground state (16 atoms, 4 k-points, 751 empty bands, 150 eV screening cutoff): 25 s on 16 vCPUs (Intel Xeon).", "Our DFT code, DD-RSH-CAM single point (16 atoms, 75 k-points): 58 s on 16 vCPUs (Intel Xeon).", "Our DFT code, DD-RSH-CAM's screened stand-in single point with band energies, 2 runs (16 atoms, 75 k-points): 1.9 min (bands at 1 k-point) and 3.6 min (bands at 3 k-points) on 16 vCPUs (Intel Xeon).", "Our DFT code, r²SCAN single point (16 atoms, 4×4×4 k-mesh): 14 s on 4 vCPUs (Intel Xeon Platinum 8488C).", "Our DFT code, HSE06 single point with band energies, 2 runs (16 atoms, 75 k-points): 45 s (bands at 3 k-points) and 59 s (bands at 1 k-point) on 16 vCPUs (AMD EPYC).", "Our DFT code, r²SCAN single point with band energies (16 atoms, 5×5×5 k-mesh, bands at 4 k-points): 6 s on 16 vCPUs (AMD EPYC).", "Our DFT code, r²SCAN DFPT Γ-point phonons, permittivity and Born charges with their ground state (16 atoms, 5×5×5 k-mesh, 7×7×7 k-mesh for the density and further k-points of its own for the field's response): 96 s on 16 vCPUs (AMD EPYC).", "pydefect, finite-size charge corrections, 9 runs: 2 to 3 s each on 4 vCPUs, summing to 19 s.", "Its runs, timed or not, include those on the perfect crystal, and the semilocal search for the defect's structures."]}}